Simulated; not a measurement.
{"material": "ZrO2 with Y on 12.5% of the cation sites and compensating vacancies on 3.12% of the O sites, with the dopants filling adjacent cation planes in turn, normal to the polar phase's c axis, stress-free", "series": ["ZrO2 with 4 Y on cation sites and 2 anion vacancies, in a cell of 32 formula units, stress-free: the dopants' arrangement changes", "ZrO2 with 4 X on cation sites and 2 anion vacancies, in a cell of 32 formula units, with the dopants filling adjacent cation planes in turn, normal to the polar phase's c axis, stress-free: the element X changes", "ZrO2 with 2n Y on cation sites and n anion vacancies, in a cell of 32 formula units, with the dopants filling adjacent cation planes in turn, normal to the polar phase's c axis, stress-free: the number n changes"], "method": "Plane-wave PAW DFT in our DFT code, with static nuclei, in a neutral periodic cell of 32 formula units, Zr28Y4O62. Structures were searched with the learned potential PET-MAD, which also proposed the steps, and relaxed on r²SCAN+rVV10's forces at the k-point (¼, ¼, ¼). Values in r²SCAN, PBEsol and LDA are each relaxed again in that functional, on its own lattice, and HSE06's are single points on the r²SCAN+rVV10 structures. Energies, gaps and charges are taken on four k-points that include Γ, after a search for lower electronic states, which also tries spin in the main method, and in the others if the gap is narrow. A gap is between the last filled and the first empty level there, a defect's included. The smooth cutoff is centred at 570 eV, or 510 eV in HSE06. The cell's edges are free and its angles held, but for the monoclinic phase's own. The polar phase's long axis is a, its polar and spacer layers alternate along b, and its polar axis is c. Space groups are those of the pure oxides. Each phase was tested for a plateau by relaxing its atoms further, towards 0.001 eV/Å, and then its cell if they moved, and any fall of over 0.5 meV per formula unit was kept. Coordinations are Hoppe's effective ones, with their weighted bond lengths. PET-MAD tried each compensating vacancy or guest anion on each site in turn, separately in each stress-free phase. With several such vacancies that reaches only a few of their arrangements, so a phase's lowest one may lie several to tens of meV per formula unit under the one that is given. The search for the tetragonal phase leans against forms in which Hf and Zr lose their eighth bond, and of two searches for a sevenfold phase, one that keeps it whole is preferred to one that half collapses. Two cells' levels are lined up by the mean electrostatic potential at their O atoms. There is no vibrational, surface or interface energy.", "known_errors": ["The checks against measurements give mean differences, for r²SCAN+rVV10 unless another method is named. Our marks were set beforehand. A value's is in brackets, and changes between compositions or stresses have to be within 50% of their size, with 80% going the right way.", "The polar phase's lattice constants, against measured ones of HfO2 with Ce, Y or Zr and of ZrO2: 0.6% off on 16 values (mark 1%). This met our marks.", "The HSE06 gap, against a film of Hf0.5Zr0.5O2: 6% too high on 1 value (mark 10%). This met our marks.", "The tetragonal phase's energy over the monoclinic's at 0 K, against the heats of that change in hot HfO2 and ZrO2: 28% too high on 2 values (mark 30%); the change is 98% off. This missed our marks.", "Whether the dopants with which one lab found a high remanent polarisation (Y, La, Sr, Ba, Nd, Sm and Er) favour polar over monoclinic HfO2, at 6.25%, more than those with a low one (Al, Ga, In, Mg, Co and Ni): 42 of 42 pairs go the right way. This met our marks. The order within either group wasn't tested.", "Which way HfO2's phases move with more Y, Sr, Ba, Mg or Ce, against experiment: 5 of 6 go the right way. This met our marks. The wrong one is Mg's.", "Other dopants weren't checked, nor the effects of vacancies or strain.", "VASP's r²SCAN+rVV10 differs by 6% on 23 energies (of 36 meV per formula unit on average).", "In undoped crystals, on 33 energies (of 47 meV per formula unit on average), the differences from the RPA are 6% for r²SCAN+rVV10, 33% for r²SCAN, 13% for PBEsol, 35% for LDA and 50% for HSE06.", "A doped cell's stress-free phases are searched twice, the second time harder. So a lower form may remain.", "Another quasi-random arrangement of the dopants changed 84 energies between phases by 24% on average, and 28 meV per formula unit at most."], "doubts": ["Some of these results are doubtful; see the notes after them."], "energy_over_the_polar_phase_meV_per_formula_unit": {"monoclinic (P2₁/c)": {"r²SCAN+rVV10": -2.9, "r²SCAN": -20.6, "PBEsol": -21.1, "HSE06": -33.6, "methods_agree_on_the_sign": "yes among these, but the polar phase isn't kept in LDA"}, "antipolar orthorhombic (Pbca)": {"r²SCAN+rVV10": -2.8, "r²SCAN": -1.4, "PBEsol": -0.7, "HSE06": 0.4, "methods_agree_on_the_sign": "too close to tell among these, but the polar phase isn't kept in LDA"}, "tetragonal (P4₂/nmc)": {"r²SCAN+rVV10": -34.2, "r²SCAN": -29.1, "PBEsol": -31.8, "HSE06": -28.9, "methods_agree_on_the_sign": "yes among these, but the polar phase isn't kept in LDA"}}, "lowest_of_these": {"r²SCAN+rVV10": "tetragonal", "r²SCAN": "tetragonal", "PBEsol": "tetragonal", "HSE06": "monoclinic"}, "changes": {"from": "ZrO2 with Y on 12.5% of the cation sites and compensating vacancies on 3.12% of the O sites, stress-free", "the polar phase's own energy, in meV per formula unit": {"r²SCAN+rVV10": -25.6, "r²SCAN": -21.9, "PBEsol": -23.5, "HSE06": -21.9, "methods_agree_on_the_sign": "yes among these, but the polar phase isn't kept in LDA"}, "the monoclinic (P2₁/c) phase's energy over the polar phase's, in meV per formula unit": {"r²SCAN+rVV10": 26.5, "r²SCAN": 21.9, "PBEsol": 21.9, "HSE06": 20.6, "methods_agree_on_the_sign": "yes among these, but the polar phase isn't kept in LDA", "note": "In the other case a lower cell wasn't counted."}, "the antipolar orthorhombic (Pbca) phase's energy over the polar phase's, in meV per formula unit": {"r²SCAN+rVV10": 15.8, "r²SCAN": 13.7, "PBEsol": 14.3, "HSE06": 13.7, "methods_agree_on_the_sign": "yes among these, but the polar phase isn't kept in LDA", "note": "In the other case a lower cell wasn't counted."}, "the tetragonal (P4₂/nmc) phase's energy over the polar phase's, in meV per formula unit": {"r²SCAN+rVV10": 19.5, "r²SCAN": 14.5, "PBEsol": 17.2, "HSE06": 13.6, "methods_agree_on_the_sign": "yes among these, but the polar phase isn't kept in LDA", "note": "In the other case a lower cell wasn't counted."}, "the polar phase's gap, in eV": {"r²SCAN+rVV10": 0.21, "r²SCAN": 0.17, "PBEsol": 0.17, "HSE06": 0.23, "methods_agree_on_the_sign": "yes among these, but the polar phase isn't kept in LDA", "note": "In the other case a lower cell wasn't counted."}, "the polar phase's last filled and first empty levels, in eV": {"HSE06": [0.04, 0.27]}}, "phases": {"polar orthorhombic (Pca2₁)": {"search": "PET-MAD relaxed 395 starts, of which 168 kept this phase, and r²SCAN+rVV10 refined 10.", "r²SCAN+rVV10": {"a_b_c_A": [5.233, 5.115, 5.142], "volume_per_cation_site_A3": 34.4, "by_element": {"Y": {"coordination": 7.0, "bond_A": 2.301, "bader_charge_e": 2.25}, "Zr": {"coordination": 6.6, "bond_A": 2.144, "bader_charge_e": 2.69}, "O": {"coordination": 3.4, "bond_A": 2.157, "bader_charge_e": -1.36}}, "mean_anion_shifts_from_fluorite_A": {"tetragonal_along_a": 0.269, "polar_along_c": 0.176, "antipolar_along_c": 0.161}, "rms_shift_from_the_pure_phase_A": 0.28}, "r²SCAN": {"a_b_c_A": [5.251, 5.124, 5.153]}, "PBEsol": {"a_b_c_A": [5.218, 5.102, 5.129]}, "gap_eV": {"r²SCAN+rVV10": 4.08, "r²SCAN": 4.1, "PBEsol": 3.63, "HSE06": 5.19}, "lowest_sites_found": [{"what": "anion vacancy", "bonded_sites": ["Zr", "Zr", "Zr"], "nearest_dopant_A": 3.5, "nearest_vacancy_A": 5.9}, {"what": "anion vacancy", "bonded_sites": ["Y", "Zr", "Zr"], "nearest_dopant_A": 2.0, "nearest_vacancy_A": 5.9}]}, "monoclinic (P2₁/c)": {"search": "PET-MAD relaxed 171 starts, of which 171 kept this phase, and r²SCAN+rVV10 refined 18.", "r²SCAN+rVV10": {"a_b_c_A": [5.337, 5.18, 5.239], "angles_deg": [90.0, 90.0, 98.8], "volume_per_cation_site_A3": 35.79, "by_element": {"Y": {"coordination": 6.4, "bond_A": 2.251, "bader_charge_e": 2.23}, "Zr": {"coordination": 6.5, "bond_A": 2.138, "bader_charge_e": 2.67}, "O": {"coordination": 3.4, "bond_A": 2.148, "bader_charge_e": -1.35}}}, "r²SCAN": {"a_b_c_A": [5.359, 5.197, 5.245], "angles_deg": [90.0, 90.0, 98.9]}, "PBEsol": {"a_b_c_A": [5.327, 5.173, 5.229], "angles_deg": [90.0, 90.0, 99.1]}, "LDA": {"a_b_c_A": [5.278, 5.133, 5.194], "angles_deg": [90.0, 90.0, 99.1]}, "gap_eV": {"r²SCAN+rVV10": 3.97, "r²SCAN": 4.04, "PBEsol": 3.57, "LDA": 3.51, "HSE06": 5.09}, "last_filled_and_first_empty_levels'_shifts_from_the_polar_phase_eV": {"HSE06": [-0.1, -0.2]}, "lowest_sites_found": [{"what": "anion vacancy", "bonded_sites": ["Y", "Zr", "Zr"], "nearest_dopant_A": 2.1, "nearest_vacancy_A": 5.7}, {"what": "anion vacancy", "bonded_sites": ["Y", "Zr", "Zr"], "nearest_dopant_A": 2.1, "nearest_vacancy_A": 5.7}]}, "antipolar orthorhombic (Pbca)": {"search": "PET-MAD relaxed 171 starts, of which 158 kept this phase, and r²SCAN+rVV10 refined 10.", "r²SCAN+rVV10": {"a_b_c_A": [5.246, 5.089, 5.144], "volume_per_cation_site_A3": 34.33, "by_element": {"Y": {"coordination": 6.7, "bond_A": 2.29, "bader_charge_e": 2.25}, "Zr": {"coordination": 6.6, "bond_A": 2.144, "bader_charge_e": 2.68}, "O": {"coordination": 3.4, "bond_A": 2.156, "bader_charge_e": -1.36}}}, "r²SCAN": {"a_b_c_A": [5.264, 5.098, 5.159]}, "PBEsol": {"a_b_c_A": [5.231, 5.076, 5.13]}, "LDA": {"a_b_c_A": [5.171, 5.05, 5.087]}, "gap_eV": {"r²SCAN+rVV10": 4.09, "r²SCAN": 4.11, "PBEsol": 3.61, "LDA": 3.61, "HSE06": 5.21}, "last_filled_and_first_empty_levels'_shifts_from_the_polar_phase_eV": {"HSE06": [-0.08, -0.06]}, "lowest_sites_found": [{"what": "anion vacancy", "bonded_sites": ["Y", "Y", "Zr"], "nearest_dopant_A": 2.0, "nearest_vacancy_A": 5.3}, {"what": "anion vacancy", "bonded_sites": ["Y", "Zr", "Zr"], "nearest_dopant_A": 2.0, "nearest_vacancy_A": 5.3}]}, "tetragonal (P4₂/nmc)": {"search": "PET-MAD relaxed 171 starts, of which 171 kept this phase, and r²SCAN+rVV10 refined 18.", "r²SCAN+rVV10": {"a_b_c_A": [5.153, 5.128, 5.142], "volume_per_cation_site_A3": 33.97, "by_element": {"Y": {"coordination": 7.3, "bond_A": 2.315, "bader_charge_e": 2.26}, "Zr": {"coordination": 6.8, "bond_A": 2.154, "bader_charge_e": 2.69}, "O": {"coordination": 3.5, "bond_A": 2.17, "bader_charge_e": -1.36}}, "rms_shift_from_the_pure_phase_A": 0.28, "share_of_Hf_and_Zr_with_eight_bonds_of_those_that_vacancies_allow": 0.71}, "r²SCAN": {"a_b_c_A": [5.177, 5.14, 5.152]}, "PBEsol": {"a_b_c_A": [5.135, 5.115, 5.129]}, "LDA": {"a_b_c_A": [5.078, 5.078, 5.088]}, "gap_eV": {"r²SCAN+rVV10": 4.47, "r²SCAN": 4.48, "PBEsol": 3.94, "LDA": 3.94, "HSE06": 5.6}, "last_filled_and_first_empty_levels'_shifts_from_the_polar_phase_eV": {"HSE06": [-0.18, 0.22]}, "lowest_sites_found": [{"what": "anion vacancy", "bonded_sites": ["Y", "Zr", "Zr", "Zr"], "nearest_dopant_A": 2.4, "nearest_vacancy_A": 5.7}, {"what": "anion vacancy", "bonded_sites": ["Y", "Zr", "Zr", "Zr"], "nearest_dopant_A": 2.1, "nearest_vacancy_A": 5.7}]}, "non-polar orthorhombic (Pbcn)": {"search": "PET-MAD relaxed 387 starts, of which 0 kept this phase, and r²SCAN+rVV10 refined 2.", "not_found": "In r²SCAN+rVV10 it relaxed to a structure nearer to the tetragonal phase. It ended 0.23 Å rms from the pure tetragonal phase, with 1 atom over 0.7 Å from its sites, and 15% of the way to the antipolar phase. That end lies at -8.6 meV per formula unit from the polar phase."}}, "r²SCAN+rVV10_structure_of_the_polar_phase": {"cell_A": [[10.466, 0.0, 0.0], [0.0, 10.229, 0.0], [0.0, 0.0, 10.283]], "fractional_positions": {"Y": "0.0007 0.0048 0.0034; 0.5051 0.5001 0.9977; 0.7441 0.2498 0.0047; 0.7543 0.7455 0.0138", "Zr": "0.0169 0.0078 0.4948; 0.9875 0.2450 0.2451; 0.9840 0.2459 0.7500; 0.0129 0.5127 0.9966; 0.0183 0.5070 0.4980; 0.9920 0.7453 0.2493; 0.9816 0.7516 0.7499; 0.2353 0.0127 0.2525; 0.2332 0.0047 0.7453; 0.2509 0.2458 0.0014; 0.2713 0.2453 0.5045; 0.2366 0.5108 0.2443; 0.2371 0.5075 0.7428; 0.2641 0.7435 0.9915; 0.2676 0.7446 0.4982; 0.4846 0.9982 0.0230; 0.5178 0.0055 0.5014; 0.4883 0.2446 0.2504; 0.4878 0.2188 0.7744; 0.5123 0.5165 0.4849; 0.4912 0.7424 0.2416; 0.4921 0.7352 0.7456; 0.7405 0.0084 0.2478; 0.7546 0.0096 0.7434; 0.7679 0.2424 0.4948; 0.7434 0.5023 0.2511; 0.7597 0.5061 0.7612; 0.7663 0.7394 0.4963", "O": "0.1319 0.1424 0.1312; 0.1175 0.1436 0.3765; 0.1413 0.1427 0.6241; 0.1113 0.1513 0.8736; 0.0849 0.4011 0.1595; 0.1858 0.4060 0.4206; 0.0823 0.4011 0.6632; 0.1765 0.4091 0.9146; 0.1381 0.6437 0.1200; 0.1185 0.6408 0.3735; 0.1430 0.6420 0.6218; 0.1114 0.6437 0.8713; 0.0952 0.8953 0.1753; 0.1830 0.9067 0.4242; 0.0708 0.9078 0.6666; 0.1701 0.8949 0.9080; 0.3736 0.1204 0.1341; 0.3675 0.1107 0.3835; 0.3910 0.1019 0.6334; 0.3531 0.0969 0.8831; 0.3350 0.3593 0.1694; 0.4346 0.3470 0.4213; 0.3523 0.3499 0.6740; 0.4219 0.3165 0.9328; 0.3798 0.6225 0.1259; 0.3697 0.6110 0.3708; 0.3922 0.6075 0.6188; 0.3587 0.6102 0.8673; 0.3486 0.8716 0.1474; 0.4312 0.8500 0.4095; 0.3258 0.8443 0.6662; 0.4406 0.8381 0.9120; 0.6171 0.1210 0.1335; 0.6174 0.1406 0.3806; 0.6404 0.1498 0.6328; 0.6066 0.0771 0.8793; 0.5983 0.3760 0.1544; 0.6756 0.4036 0.4191; 0.6369 0.3691 0.8408; 0.6315 0.6214 0.1373; 0.6154 0.6475 0.3766; 0.6426 0.6046 0.6220; 0.6214 0.6403 0.8684; 0.6024 0.8759 0.1359; 0.6792 0.9008 0.4097; 0.5848 0.8913 0.6642; 0.8743 0.1222 0.1308; 0.8685 0.1075 0.3752; 0.8901 0.1119 0.6217; 0.8562 0.1302 0.8642; 0.8431 0.3642 0.1611; 0.9313 0.3481 0.4125; 0.8260 0.3560 0.6492; 0.9078 0.3761 0.8936; 0.8898 0.6158 0.1292; 0.8669 0.6071 0.3782; 0.8965 0.6152 0.6274; 0.8715 0.6201 0.8779; 0.8501 0.8669 0.1640; 0.9321 0.8439 0.4172; 0.8259 0.8508 0.6477; 0.8723 0.8769 0.8813"}}, "notes_on_the_results": {"doubts": ["The cell that is listed as the polar phase is strongly distorted, and lies 40% of the way to the tetragonal phase. The other energies count from it.", "In LDA, the polar phase relaxed to a structure nearer to the cubic phase. It ended 0.21 Å rms from the pure cubic phase, with 0 atoms over 0.7 Å from its sites, and 14% of the way to the polar phase."]}, "run_times": ["one phase's search with PET-MAD, and its r²SCAN+rVV10 relaxations in our DFT code, 10 runs (94 atoms): 1,098 to 8,134 s each on 4 vCPUs (AMD EPYC).", "tighter r²SCAN+rVV10 relaxations of the phases in our DFT code, 4 runs (94 atoms): 39 to 354 s each on 8 vCPUs (AMD EPYC, Intel Xeon).", "r²SCAN+rVV10 single points in our DFT code, with a search for lower electronic states and Bader charges (94 atoms): 547 s on 8 vCPUs (AMD EPYC).", "the phases, bands and saddle relaxed again in r²SCAN, in our DFT code, with steps from PET-MAD (94 atoms): 208 s on 8 vCPUs (AMD EPYC).", "tighter r²SCAN relaxations of the phases in our DFT code (94 atoms): 208 s on 8 vCPUs (AMD EPYC).", "r²SCAN single points in our DFT code, with a search for lower electronic states (94 atoms): 231 s on 16 vCPUs (Intel Xeon 6975P-C).", "the phases, bands and saddle relaxed again in PBEsol, in our DFT code, with steps from PET-MAD (94 atoms): 235 s on 8 vCPUs (Intel Xeon).", "tighter PBEsol relaxations of the phases in our DFT code (94 atoms): 368 s on 8 vCPUs (Intel Xeon).", "PBEsol single points in our DFT code, with a search for lower electronic states (94 atoms): 60 s on 16 vCPUs (Intel Xeon 6975P-C).", "the phases, bands and saddle relaxed again in LDA, in our DFT code, with steps from PET-MAD (94 atoms): 1,367 s on 8 vCPUs (Intel Xeon).", "tighter LDA relaxations of the phases in our DFT code (94 atoms): 92 s on 8 vCPUs (AMD EPYC).", "LDA single points in our DFT code, with a search for lower electronic states (94 atoms): 38 s on 16 vCPUs (Intel Xeon 6975P-C).", "HSE06 single points in our DFT code, with a search for lower electronic states (94 atoms): 35 s on one H100."]}